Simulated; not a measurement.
{"formula": "Sc2Zr3Zn2", "space_group": "R3m", "property": "Bader charges", "method": {"name": "r²SCAN, with Bader's analysis of the density", "program": "our DFT code", "known_error": "In our tests on over 100 crystals, our DFT code's and VASP's mean charges of an element differed by 0.01 e in the median, and by about 0.3 e at most, in perchlorates, where our DFT code's match a calculation with all the electrons."}, "notes": ["Sites are numbered by element in the order of the structure's list, and are given only where an element's atoms differ by 0.05 e or more.", "A Bader charge is not an oxidation state: in a salt it's usually smaller, and in an alloy it also counts how the atoms share the space.", "Our own script averages the atoms' charges, and gives any maximum of the density on a bond between two like atoms of a non-metal or metalloid to those atoms.", "Electrons between the atoms, as in an electride, count as an atom's unless the density has a maximum there."], "structure": {"cell": {"a": 4.823, "c": 21.583}, "sites": [["Sc", "3a", 0, 0, 0], ["Sc", "3a", 0, 0, 0.4255], ["Zr", "3a", 0, 0, 0.164], ["Zr", "3a", 0, 0, 0.5742], ["Zr", "3a", 0, 0, 0.8373], ["Zn", "3a", 0, 0, 0.2952], ["Zn", "3a", 0, 0, 0.7058]], "relaxed_in": "r²SCAN", "starting_structure": "a calculated one from the Open Quantum Materials Database"}, "values": {"mean_charges_e": {"Sc": 1.39, "Zr": 0.02, "Zn": -1.41}, "charges_of_unlike_sites_e": {"Zr1": -0.43, "Zr2": 0.89, "Zr3": -0.42, "Zn1": -1.34, "Zn2": -1.48}, "mean_basin_volumes_Å3": {"Sc": 13.2, "Zr": 23.0, "Zn": 24.8}}, "ground_state": {"method": "r²SCAN", "program": "our DFT code", "energy_above_hull_meV_per_atom": 62, "magnetic_order": "none"}, "run_times": {"this_property": ["Our DFT code, r²SCAN single point with Bader charges (7 atoms, 700 k-points): 28 s on 4 vCPUs (AMD EPYC)."]}}